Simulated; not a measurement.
{"formula": "Li2CdSnBr6", "space_group": "R3", "property": "Bader charges", "method": {"name": "r²SCAN+rVV10, with Bader's analysis of the density", "program": "our DFT code", "known_error": "In our tests on over 100 crystals, our DFT code's and VASP's mean charges of an element differed by 0.01 e in the median, and by about 0.3 e at most, in perchlorates, where our DFT code's match a calculation with all the electrons."}, "notes": ["A Bader charge is not an oxidation state: in a salt it's usually smaller, and in an alloy it also counts how the atoms share the space.", "Our own script averages the atoms' charges, and gives any maximum of the density on a bond between two like atoms of a non-metal or metalloid to those atoms.", "The values leave out spin–orbit coupling.", "The remaining notes are on the crystal's structure and ground state.", "The gap of a halide in r²SCAN+rVV10 is typically 25 to 35% too narrow, by our tests."], "structure": {"cell": {"a": 6.984, "c": 19.13}, "sites": [["Li", "3a", 0, 0, 0], ["Li", "3a", 0, 0, 0.5014], ["Cd", "3a", 0, 0, 0.192], ["Sn", "3a", 0, 0, 0.6947], ["Br", "9b", 0.0028, 0.35, 0.2583], ["Br", "9b", 0.01, 0.628, 0.7621]], "relaxed_in": "r²SCAN+rVV10", "starting_structure": "a calculated one from the Alexandria database"}, "values": {"mean_charges_e": {"Li": 0.91, "Cd": 1.1, "Sn": 1.21, "Br": -0.69}, "mean_basin_volumes_Å3": {"Li": 3.9, "Cd": 17.4, "Sn": 23.5, "Br": 36.7}}, "ground_state": {"method": "r²SCAN+rVV10", "program": "our DFT code", "energy_above_hull_meV_per_atom": 40, "magnetic_order": "none"}, "run_times": {"this_property": ["Our DFT code, r²SCAN+rVV10 single point with Bader charges (10 atoms, 162 k-points): 55 s on 4 vCPUs (Intel Xeon)."]}}